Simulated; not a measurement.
{"formula": "CsScCl4", "space_group": "Pbcn", "property": "refractive index and optical absorption", "method": {"name": "r²SCAN+rVV10 by independent particles, moved to HSE06's gap, without excitons, local fields, phonons or spin–orbit coupling", "program": "dft", "known_error": "In our tests on 54 crystals with direct gaps over 1.2 eV, it missed the refractive index measured below the gap by 3% on average, while Abbe numbers were about a quarter too high, and absorption near the edge was often only half the measured."}, "notes": ["The onsets rest on HSE06's gap, which is too narrow in such halides, and leave out excitons, which lower a real edge and so take back part of that error. In our tests on five, that gap lay from 1.5 eV under the measured edge of absorption to 0.3 above it.", "The remaining notes are on the crystal's structure and ground state.", "The gap of a halide in r²SCAN+rVV10 is typically 25 to 35% too narrow, by our tests."], "structure": {"cell": {"a": 7.825, "b": 17.123, "c": 6.396}, "sites": [["Cs", "4c", 0, 0.1652, 0.25], ["Sc", "4c", 0, 0.435, 0.25], ["Cl", "8d", 0.1745, 0.4553, 0.5762], ["Cl", "8d", 0.2031, 0.3388, 0.1371]], "relaxed_in": "r²SCAN+rVV10", "starting_structure": "a guess, made by putting other elements into another crystal's structure, and relaxing or resizing it with learned potentials"}, "values": {"refractive_index_at_long_wavelengths": 1.63, "electronic_permittivity": 2.65, "refractive_index_at_589_nm": 1.65, "refractive_index_at_589_nm_by_polarisation": {"along a": 1.66, "along b": 1.66, "along c": 1.64}, "birefringence_at_long_wavelengths": 0.022, "birefringence_at_589_nm": 0.025, "abbe_number": 35, "onset_of_direct_absorption_at_1_per_μm_eV": 5.71, "onset_above_band_gap_eV": 0.1, "onset_of_direct_absorption_at_10_per_μm_eV": 5.79, "direct_absorption_at_589_nm_per_μm": 0, "efficiency_of_an_ideal_solar_cell_0.5_μm_thick_by_direct_absorption_percent": 0.0}, "ground_state": {"method": "r²SCAN+rVV10", "program": "dft", "energy_above_hull_meV_per_atom": 62, "magnetic_order": "none"}, "notes_on_the_results": {"notes": ["Every transition is moved up by 1.15 eV, which makes the least direct gap 5.62 eV, as in HSE06. That is also its band gap, to within 0.02 eV.", "The transition across r²SCAN+rVV10's least direct gap, at Γ, is forbidden or nearly so: its Kane energy 2|p|²/m is under 0.01 eV. The first transition at that point whose mean Kane energy is 1 eV or more lies 0.30 eV higher.", "The polarisations' onsets lie close together: their spread, from where one reaches 1 per μm to where all do, is 0.06 eV.", "Up to 13 eV, the mean ε₂, smoothed by 0.1 eV, has peaks of 3.1 at 6.3 eV, 2.3 at 7.6 eV, 2.5 at 8.3 eV and 2.2 at 9.2 eV."]}, "run_times": {"this_property": ["HSE06 single point with band energies (24 atoms, 8 k-points, bands at 4 k-points): 44 s on 32 vCPUs (Intel Xeon).", "r²SCAN+rVV10 single point with independent-particle optics (24 atoms, 24 k-points, 12-point k-mesh for the optics, 261 bands, k·p interpolation between the k-points): 3.6 min on 4 vCPUs (Intel Xeon).", "r²SCAN+rVV10 single point with independent-particle optics (24 atoms, 24 k-points, 1 k-point for the optics, 88 empty bands): 43 s on 16 vCPUs (Intel Xeon).", "Together these used 49 vCPU-minutes."]}}